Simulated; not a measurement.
{"formula": "Ag2MnS3", "space_group": "Cc", "property": "relaxed structure and formation energy", "method": {"name": "r²SCAN", "program": "our DFT code", "known_error": "On magnetic metals in our tests, it missed measured formation enthalpies by 0.08 eV per atom and volumes by 2% on average. Its competing phases and elements may have used any of our builds. Put on one zero, their energies agreed within 0.13 meV per atom in nine of ten, but about one magnetic run in fifty ended in another state."}, "notes": ["A learned potential took the relaxation's first steps, and DFT finished it. No distortion of lower symmetry was looked for, except any that an order of spins or orbitals brings, so the crystal may be unstable against one.", "The hull is built from a list of measured and predicted phases of these elements, in the same method. Most of those were relaxed by a learned potential and then loosely by DFT, which in a few left the potential's cell as it was.", "In our tests the cohesive energies of 22 transition metals missed by 0.4 eV per atom on average, and a compound carries its elements' errors in proportion.", "The states at the Fermi level are averaged over about 0.1 eV.", "A label such as Ag1 counts that element's sites, in the structure's order.", "The formation energy is relative to fcc Ag, antiferromagnetic δ-Mn (lower in r²SCAN than its usual form) and orthorhombic S₈.", "Our list of phases has no other structure of this formula, so none was compared.", "Without a U, r²SCAN can turn an insulating sulfide or selenide with moments into a metal, as r²SCAN did GaV₄S₈ in our tests, though most such metals had no gap in HSE06 either.", "r²SCAN can give a metal moments that are too large, or that the real one lacks, and can choose the wrong order."], "structure": {"cell": {"a": 6.693, "b": 11.978, "c": 6.797, "beta": 107.64}, "sites": [["Ag", "4a", 0, 0.0889, 0], ["Ag", "4a", 0.0183, 0.2523, 0.507], ["Mn", "4a", 0.4988, 0.0804, 0.4933], ["S", "4a", 0.1098, 0.4293, 0.3471], ["S", "4a", 0.1248, 0.2681, 0.8904], ["S", "4a", 0.153, 0.0816, 0.3835]], "relaxed_in": "r²SCAN", "before_relaxation": {"source": "a calculated one from the Open Quantum Materials Database", "space_group": "Cc", "cell": {"a": 6.704, "b": 12.027, "c": 6.79, "beta": 107.8}, "sites": [["Ag", "4a", 0, 0.0862, 0], ["Ag", "4a", 0.0114, 0.2557, 0.5], ["Mn", "4a", 0.5, 0.0814, 0.4938], ["S", "4a", 0.1064, 0.4338, 0.3436], ["S", "4a", 0.117, 0.269, 0.8892], ["S", "4a", 0.161, 0.0841, 0.3889]]}}, "values": {"formation_energy_eV_per_atom": -0.356, "energy_above_hull_meV_per_atom": 99, "cohesive_energy_eV_per_atom": 3.33, "band_gap_eV": 0.0, "states_at_fermi_level_per_eV_per_atom": 0.39, "unenhanced_sommerfeld_coefficient_mJ_per_K2_per_mol_of_atoms": 0.92, "density_g_per_cm3": 4.69, "volume_Å3_per_atom": 21.64, "magnetic_order": "ferromagnetic", "kind_of_order_is_decided_in_this_method": true, "net_moment_μB_per_formula_unit": 3.0, "dimensions_of_bonding": 3, "is_polar": true, "nearest_neighbours_Å": {"Mn–S": 2.2, "Ag–S": 2.48}, "neighbours": {"Ag1": "4 S (2 at 2.50, 1 at 2.51 and 1 at 2.52 Å) [AgS₄ tetrahedron, angles 103 to 118°]", "Ag2": "4 S at 2.48 to 2.54 Å [AgS₄ tetrahedron, angles 105 to 113°]", "Mn": "4 S (1 at 2.20, 1 at 2.21 and 2 at 2.29 Å) [MnS₄ tetrahedron]", "S1": "2 Mn at 2.29 Å and 2 Ag at 2.51 and 2.54 Å", "S2": "1 Mn at 2.20 Å and 3 Ag (1 at 2.49, 1 at 2.50 and 1 at 2.52 Å)", "S3": "1 Mn at 2.21 Å and 3 Ag (1 at 2.48, 1 at 2.50 and 1 at 2.52 Å)"}, "shortest_distances_of_other_pairs_Å": {"Ag–Ag": 3.76, "Ag–Mn": 3.84, "Mn–Mn": 3.91}, "lowest_mixture_of_other_formulas": [{"formula": "AgMn2S4", "space_group": "Fd-3m", "share_of_atoms": 0.583, "formation_energy_eV_per_atom": -0.697, "structure_is_by_analogy": true}, {"formula": "Ag2S", "space_group": "Cmcm", "share_of_atoms": 0.333, "formation_energy_eV_per_atom": -0.125, "structure_is_from": "the Materials Project"}, {"formula": "AgS2", "space_group": "Pa-3", "share_of_atoms": 0.083, "formation_energy_eV_per_atom": -0.08, "structure_is_by_analogy": true}], "energy_above_that_mixture_meV_per_atom": 99}, "repeats": [{"of": "relaxation and ground state", "report": ["VASP relaxed Ag₂MnS₃ again in r²SCAN, from our DFT code's structure but with its own starting spins, with VASP's own PAW files and energies of the elements. Our DFT code's values are in brackets.", "It has space group Cc, with a = 6.697 Å (6.693 Å), b = 11.958 Å (11.978 Å), c = 6.803 Å (6.797 Å), β = 107.54° (107.64°), and no atom shifted by more than 0.010 Å within the cell.", "Formation energy: −0.359 eV per atom (−0.356).", "Volume: 21.65 Å³ per atom (21.64).", "Gap: 0.00 eV (0.00).", "Net moment: 3.00 μB per formula unit (3.00).", "Largest site moment: 3.31 μB (3.29).", "Magnetism: ferromagnetic, with a net moment of 3.00 μB per formula unit (μ₀M = 0.269 T). The moments within atomic spheres, whose radii are about 0.4 of each atom's shortest bond and so grow with it, are Ag1 −0.11, Ag2 −0.10, Mn 3.32, S1 −0.10, S2 −0.15, S3 −0.16 μB.", "This is the lowest state found from ten collinear starts. On the structure relaxed from parallel spins, rougher runs with fewer k-points give the states these energies in meV per Mn, by the share of Mn–Mn pairs that are opposed: parallel, 0; none at 3.91 Å and all at 5.69 Å, +70; none at 3.91 Å and half at 5.69 Å, +75; half at 3.91 Å and half at 5.69 Å, +99; all at 3.91 Å and none at 5.69 Å, +146. With each relaxed and with the full k-points, the best other state lies 70 meV per Mn higher. The list leaves out further states, from +118 up."], "run_times": {"this_calculation": ["The learned potential PET-OMat, finite-difference Hessian to precondition DFT's relaxation, 3 runs: from 9 s (12 atoms) to 10 s (24 atoms) on 4 vCPUs, summing to 28 s."]}}], "notes_on_the_results": {"notes": ["Through its 4 S, each Ag shares corners with 7 Ag (Ag–S–Ag 96 to 110°) and 5 Mn. Through its 4 S, Mn shares corners with 10 Ag and 2 Mn (Mn–S–Mn 117°)."]}, "run_times": {"relaxation_and_ground_state": ["The learned potential PET-OMat, first guess at the structure, which DFT may not use (12 atoms): 11 s on 4 vCPUs (AMD EPYC).", "Our DFT code, r²SCAN single point (12 atoms, 36 k-points, spin-polarised): 41 s on 4 vCPUs (AMD EPYC).", "Our DFT code, r²SCAN single point, 13 runs (spin-polarised): from 17 s (12 atoms, 192 k-points, light settings) to 78 s (24 atoms, 180 k-points) on 16 vCPUs (AMD EPYC), summing to 8.9 min.", "Our DFT code, r²SCAN relaxation, 2 runs (spin-polarised, 5 steps): 36 s (12 atoms, 180 k-points) and 76 s (24 atoms, 90 k-points) on 16 vCPUs (AMD EPYC).", "Our DFT code, r²SCAN single point with band energies, 3 runs (12 atoms, 360 k-points, spin-polarised): from 40 s (bands at 30 k-points) to 71 s (bands at 269 k-points) on 16 vCPUs (AMD EPYC), summing to 2.6 min.", "Together these used 3.6 vCPU-hours."]}}